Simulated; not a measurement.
{"formula": "TaCo2", "space_group": "P6_3/mmc", "property": "relaxed structure and formation energy", "method": {"name": "r²SCAN", "program": "dft", "known_error": "On magnetic metals in our tests, it missed measured formation enthalpies by 0.08 eV per atom and volumes by 2% on average. Its competing phases and elements may have used one too. Put on one zero, their energies agreed within 0.13 meV per atom in nine of ten, but about one magnetic run in fifty ended in another state."}, "notes": ["The values with spin–orbit coupling rest on a further run, with no atom moved and the spins started along c. All the others leave it out.", "The hull is built from a list of measured and predicted phases of these elements, in the same method. Most of those were relaxed by a learned potential and then loosely by DFT, which in a few left the potential's cell as it was.", "In our tests the cohesive energies of 22 transition metals missed by 0.4 eV per atom on average, and a compound carries its elements' errors in proportion.", "The states at the Fermi level are averaged over about 0.1 eV.", "A label such as Co1 counts that element's sites, in the structure's order.", "The formation energy is relative to bcc Ta and ferromagnetic fcc Co (lower in r²SCAN than its usual form).", "The relaxed crystal is itself among the listed phases, one from the Materials Project.", "r²SCAN puts the magnetic metals Cr, Fe and Co too low in energy beside many of their compounds, so one that has been made can seem unstable, most of all where that element is among its competing phases. In our tests, the formation energies of CoSb, Co₂P, Zr₂Co, HfCo₂, FeGe, FeSi and Cr₃Si lay about 0.1 to 0.2 eV per atom above measured ones, but those of Pt's alloys with Cr or Fe (CrPt₃, FePt, FePt₃ and Fe₃Pt) lay about as far below.", "r²SCAN can give a metal moments that are too large, or that the real one lacks, and can choose the wrong order."], "caution": "Some of these results are doubtful; see the notes after them.", "values": {"formation_energy_eV_per_atom": -0.1, "energy_above_hull_meV_per_atom": 38, "cohesive_energy_eV_per_atom": 5.9, "band_gap_eV": 0.0, "states_at_fermi_level_per_eV_per_atom": 1.11, "unenhanced_sommerfeld_coefficient_mJ_per_K2_per_mol_of_atoms": 2.61, "density_g_per_cm3": 12.89, "volume_Å3_per_atom": 12.83, "magnetic_order": "ferromagnetic", "kind_of_order_is_decided_in_this_method": false, "net_moment_μB_per_formula_unit": 3.17, "formation_energy_with_spin_orbit_eV_per_atom": -0.104, "band_gap_with_spin_orbit_eV": 0.0, "states_at_fermi_level_with_spin_orbit_per_eV_per_atom": 1.17, "dimensions_of_bonding": 3, "is_polar": false, "nearest_neighbours_Å": {"Co–Co": 2.34, "Ta–Co": 2.75}, "neighbours": {"Ta": "12 Co (3 at 2.75, 3 at 2.80 and 6 at 2.82 Å) and 4 Ta (3 at 2.91 and 1 at 2.98 Å)", "Co1": "6 Co at 2.40 Å and 6 Ta at 2.80 Å [icosahedron]", "Co2": "6 Co (2 at 2.34, 2 at 2.40 and 2 at 2.44 Å) and 6 Ta (2 at 2.75 and 4 at 2.82 Å) [icosahedron]"}, "lowest_mixture_of_other_formulas": [{"formula": "TaCo", "space_group": "Pm-3m", "share_of_atoms": 0.667, "formation_energy_eV_per_atom": -0.207, "structure_is_from": "the Materials Project"}, {"formula": "Co", "share_of_atoms": 0.333}], "energy_above_that_mixture_meV_per_atom": 38}, "measured": ["Measured on Co2Ta (α, MgZn2 type, P63/mmc): density 12.73 g/cm³ (X-ray density, X-ray diffraction).", "Measured on TaCo2 (Fd-3m): volume 12.59 Å³/atom (diffraction)."], "structure": {"cell": {"a": 4.784, "c": 7.766}, "sites": [["Ta", "4f", "1/3", "2/3", 0.0584], ["Co", "2a", 0, 0, 0], ["Co", "6h", 0.8297, 0.6594, 0.25]], "relaxed_in": "r²SCAN", "before_relaxation": {"source": "a calculated one from the Materials Project", "space_group": "P6_3/mmc", "cell": {"a": 4.786, "c": 7.76}, "sites": [["Ta", "4f", "1/3", "2/3", 0.0581], ["Co", "2a", 0, 0, 0], ["Co", "6h", 0.8298, 0.6596, 0.25]]}}, "notes_on_the_results": {"notes": ["A learned potential took the relaxation's first steps, and DFT finished it. Its relaxation looked for no distortion of lower symmetry, except any that an order of spins or orbitals brings. A separate calculation of its harmonic phonons, in the same method, gave an imaginary mode. That may mean that the crystal would distort at 0 K, but in a metal or a magnet it can also be only an error of that calculation. These values are for the structure as given.", "Another structure of this formula, one built by analogy in space group I4/mmm, lies 16 meV per atom below the crystal. That structure has a formation energy of −0.116 eV per atom and 13.3 Å³ per atom, and is listed with 3 atoms in its primitive cell. On its own mesh of k-points, that structure's gap is zero in r²SCAN.", "Another structure of this formula, a measured one (COD 1525074) in space group Fd-3m, lies 4 meV per atom below the crystal, which counts as a tie, and has nearly the same volume.", "The magnetic order is undecided, since the lowest states are too close to rank with confidence."]}, "run_times": {"relaxation_and_ground_state": ["r²SCAN single point, 5 runs (12 atoms): from 9 s (320 k-points, light settings) to 34 s (320 k-points, spin-polarised, light settings) on 4 vCPUs (AMD EPYC), summing to 91 s.", "r²SCAN single point, 9 runs (spin-polarised): from 10 s (12 atoms, 320 k-points, light settings) to 72 s (24 atoms, 160 k-points, light settings) on 16 vCPUs (AMD EPYC), summing to 4.2 min.", "r²SCAN relaxation, 3 runs: from 12 s (12 atoms, 320 k-points, 7 steps) to 42 s (24 atoms, 128 k-points, spin-polarised, 8 steps) on 16 vCPUs (AMD EPYC), summing to 76 s.", "r²SCAN single point (24 atoms, 160 k-points, spin-polarised, light settings): 6.7 min on 16 vCPUs (AMD EPYC).", "r²SCAN relaxation, 2 runs (12 atoms, 320 k-points, spin-polarised): 77 s (7 steps) and 3.3 min (8 steps) on 16 vCPUs (AMD EPYC).", "r²SCAN single point with band energies (12 atoms, 847 k-points, bands at 138 k-points, spin-polarised): 26 s on 16 vCPUs (AMD EPYC).", "r²SCAN single point with density of states (12 atoms, 144 k-points, 1,152-point k-mesh for the density of states, spin-polarised): 15 s on 16 vCPUs (AMD EPYC).", "r²SCAN+SOC single point with density of states (12 atoms, 144 k-points, 1,152-point k-mesh for the density of states): 2.7 min on 16 vCPUs (AMD EPYC).", "Together these used 5.5 vCPU-hours."]}}